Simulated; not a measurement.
{"formula": "La2Sn1.8Zr0.2O7", "space_group": "Fd-3m", "property": "random alloy", "of": {"alloy": "La2(Sn1-xZrx)2O7", "x": 0.1}, "method": {"name": "r²SCAN on a special quasirandom cell of 110 atoms, at 0 K and without the entropy of mixing; the gap is HSE06's without spin–orbit coupling, self-consistent on one k-point, plus what a dense mesh adds in the end members, and with degenerate band edges averaged", "program": "The DFT code, and icet 4.0 for the arrangement", "known_error": "In our tests on crystals other than halides to which it gave 4 to 6 eV, HSE06 missed 14 measured band gaps by 0.4 eV on average, nearly always too narrow, and 28 edges of absorption by as much, either way."}, "notes": ["In our tests two codes' mixing energies differed by up to 1.3 meV per atom, which here would be 0.08 eV in the interaction parameter.", "The cell holds only 2 Zr atoms, so it is a rough stand-in for a random alloy, above all for the bowing.", "The distances are means over each shared site's 6 nearest atoms."], "structure": {"origin_choice": 2, "cell": {"a": 10.737}, "sites": [["La", "16c", 0, 0, 0], [{"Sn": 0.9, "Zr": 0.1}, "16d", 0.5, 0.5, 0.5], ["O", "8a", 0.125, 0.125, 0.125], ["O", "48f", 0.4201, 0.125, 0.125]], "relaxed_in": "r²SCAN", "starting_structure": "one between the relaxed La2Sn2O7 and La2Zr2O7, both begun in the structure of La2Sn2O7, which is a calculated one from the Materials Project"}, "values": {"band_gap_eV": 4.6, "band_gap_with_spin_orbit_eV": 4.6, "gap_type": "direct", "valence_top_at": "Γ", "conduction_bottom_at": "Γ", "end_members_gaps_in_this_structure_eV": {"La2Sn2O7": 4.4, "La2Zr2O7": 5.6}, "mixing_energy_meV_per_atom": 0.6, "interaction_parameter_eV_per_shared_site": 0.036, "formation_energy_eV_per_atom": -2.911, "density_g_per_cm3": 6.67, "volume_Å3_per_atom": 14.07, "volume_above_vegards_law_percent": 0.0, "mean_nearest_neighbour_distances_Å": {"Sn–O": 2.08, "Zr–O": 2.11}}, "ground_state": {"method": "r²SCAN", "program": "dft", "energy_above_hull_meV_per_atom": 1}, "notes_on_the_results": {"notes": ["The structure is the supercell's average, in La2Sn2O7's symmetry, and the atoms lie up to 0.03 Å from its sites. A learned potential took the relaxation's first steps, and DFT finished it.", "The formation energy is relative to double hcp La, grey Sn, ω-Zr (lower in r²SCAN than its usual form) and O₂ molecules."]}, "run_times": {"this_property": ["r²SCAN single point, 3 runs (22 atoms): from 4 s (3×3×3 k-mesh) to 11 s (5×5×5 k-mesh) on 4 vCPUs, summing to 21 s.", "r²SCAN relaxation (22 atoms, 3×3×3 k-mesh, 5 steps): 12 s on 4 vCPUs (Intel Xeon Platinum 8488C).", "r²SCAN single point with band energies, 2 runs (22 atoms, 3×3×3 k-mesh): 5 s (bands at 2 k-points) and 10 s (bands at 20 k-points) on 4 vCPUs (AMD EPYC).", "r²SCAN+SOC single point with band energies (22 atoms, 3×3×3 k-mesh, bands at 5 k-points): 9 s on 16 vCPUs (AMD EPYC).", "The learned potential PET-MAD, first guess at the structure, which DFT may not use (22 atoms): 13 s on 4 vCPUs (AMD EPYC).", "r²SCAN single point, 5 runs (22 atoms): from 14 s (5×5×5 k-mesh) to 28 s (40 k-points) on 4 vCPUs, summing to 1.7 min.", "r²SCAN relaxation, 2 runs (22 atoms, 5 steps): 12 s (16 k-points) and 17 s (3×3×3 k-mesh) on 4 vCPUs (Intel Xeon).", "r²SCAN relaxation (110 atoms, 2×2×2 k-mesh, 4 steps): 87 s on 16 vCPUs (Intel Xeon).", "r²SCAN single point with band energies, 4 runs (22 atoms): from 9 s (3×3×3 k-mesh, bands at 5 k-points) to 19 s (3×3×3 k-mesh, bands at 20 k-points) on 4 vCPUs (Intel Xeon), summing to 52 s.", "r²SCAN single point with band energies (110 atoms, 1 k-point, bands at 1 k-point): 20 s on 16 vCPUs (Intel Xeon).", "The learned potential PET-MAD, relaxations of the shaken end members, with the choice of their supercell (110 atoms): 49 s on 4 vCPUs (AMD EPYC).", "HSE06 single point with band energies, 4 runs (22 atoms, bands at 2 k-points): from 12 s (16 k-points) to 47 s (5 k-points) on 16 vCPUs (Intel Xeon), summing to 2.0 min.", "icet and the learned potential PET-MAD, search for a special quasirandom structure, and its relaxation to start DFT from (110 atoms): 30 s on 4 vCPUs (Intel Xeon).", "r²SCAN+SOC single point with band energies, 2 runs (22 atoms, 5 k-points, bands at 2 k-points): 33 to 34 s each on 4 vCPUs (Intel Xeon).", "HSE06 single point with unfolded bands (110 atoms, 1 k-point, bands at 1 k-point): 19 min on 16 vCPUs (Intel Xeon).", "Together these used 6.4 vCPU-hours.", "Of these, the runs added for a random alloy's supercell (methods run: r²SCAN, a learned potential, HSE06, r²SCAN+SOC) used 6.4 vCPU-hours.", "A calculation may also rest on runs that weren't added for it.", "Its runs, timed or not, include those on its pure end members."]}}